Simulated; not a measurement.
{"formula": "NiZrS2", "space_group": "Pnma", "property": "orbital make-up of the electronic states", "method": {"name": "r²SCAN, with Löwdin's projections of the states", "program": "our DFT code", "known_error": "In our tests on 61 crystals, our DFT code and VASP agreed within 0.05 eV on a centre and 1 point on a share nine times in ten, but another choice of orbitals often changes a share by 10 to 60% of itself, and typically moves a centre by 0.1 eV, or by 0.3 for an early metal's d and 0.7 for a metal's p."}, "notes": ["Our DFT code projects the states on free atoms' orbitals, made orthogonal by Löwdin's method, and our own script averages over energy, so counts and shares are approximate.", "A shell's centre is the mean energy of the middle 80% of its filled states, over all its element's atoms, and its marks are the means around their 10% and 90% points. Its count includes its share of the bonds, so a formally empty shell has one too.", "Energies are from the Fermi level, and states are counted down to −12 eV, or −17 for Zr 4d and S 3p. A shell may have gaps between its marks, so its centre is a mean and needn't be a level. Weight in a distant band can pull a mark far out, and the centre too.", "Densities of states are of both spins, and are converged to about 5%, except beside narrow peaks and in dips. Those at the Fermi level are averaged over about 0.1 eV, so beside a steep edge they take in its tail.", "The rest of the states lies in shells that aren't named, such as most elements' outer s, or in no orbital, as between the atoms. Most metals' empty p shells aren't projected on, so their neighbours' counts and shares take in part of that weight."], "caution": "The crystal's structure or ground state is in some doubt; see the notes after the results.", "structure": {"cell": {"a": 12.595, "b": 3.706, "c": 5.895}, "sites": [["Ni", "4c", 0.0382, 0.25, 0.1557], ["Zr", "4c", 0.3797, 0.25, 0.983], ["S", "4c", 0.0512, 0.25, 0.7634], ["S", "4c", 0.2087, 0.25, 0.2564]], "relaxed_in": "r²SCAN", "starting_structure": "a calculated one from the Open Quantum Materials Database"}, "values": {"filled_shells": {"Ni 3d": {"electrons_per_atom": 8.9, "centre_eV": -2.1, "lower_mark_eV": -4.7, "upper_mark_eV": -0.8}, "Zr 4d": {"electrons_per_atom": 2.9, "centre_eV": null, "lower_mark_eV": null, "upper_mark_eV": -1.2}, "S 3p": {"electrons_per_atom": 4.6, "centre_eV": -4.98, "lower_mark_eV": -6.9, "upper_mark_eV": -2.3}}, "states_at_the_fermi_level_per_eV_per_atom": 0.018, "mean_states_per_eV_per_atom_in_ranges_from_the_fermi_level": {"−1.5 to 0 eV": 0.63, "−0.3 to 0 eV": 0.025, "0 to 0.3 eV": null, "0 to 1.5 eV": 0.49}, "shares_at_the_fermi_level_percent": {"Zr 4d": 43, "Ni 3d": 36, "S 3p": 16, "the rest": 4}, "states_at_the_fermi_level_per_eV_per_atom_of_its_element": {"Ni 3d": 0.026, "Zr 4d": 0.031, "S 3p": 0.006}}, "ground_state": {"method": "r²SCAN", "program": "our DFT code", "energy_above_hull_meV_per_atom": 11, "magnetic_order": "none"}, "notes_on_the_results": {"notes": ["Part of Zr 4d lies far down, among the s bands, which pull its lower mark down to −10.4 eV, and can pull its centre too, which comes out at −4.05 eV, so neither is given as a value.", "No mean is given from 0 to 0.3 eV, since so many states lie near the range's far end that the table's steps of 0.05 eV, with a slight error in the Fermi level, could change it by over a tenth.", "Within 1.5 eV of the Fermi level the density of states, per eV and atom and averaged over about 0.1 eV, is highest (1.37) at −1.00 eV. It stays above half of that from −1.23 to −0.58 eV. Within 1.5 eV of the Fermi level it is lowest (0.012) at −0.05 eV.", "The remaining notes are on the crystal's structure and ground state.", "Another structure of this formula, one from our own calculations in space group P3m1, lies 11 meV per atom below the crystal.", "The ground state's bands, in r²SCAN, touch or overlap only slightly, and that functional can close a real gap."]}, "run_times": {"this_property": ["Our DFT code, r²SCAN single point with density of states (16 atoms, 180 k-points, 1,188-point k-mesh for the density of states): 47 s on 16 vCPUs (AMD EPYC)."]}}